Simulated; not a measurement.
{"material": "amorphous W₄₅Al₂₅Hf₁₅Si₁₅", "family": "amorphous metals", "design": {"base": "W", "second": "Al", "second_percent": 25, "third": "Si", "third_percent": 15, "fourth": "Hf", "fourth_percent": 15}, "nominal_atomic_percent": {"Al": 25.0, "Hf": 15.0, "Si": 15.0, "W": 45.0}, "method": "One cell of this glass, which learned potentials quenched from the melt and DFT then relaxed. One cell's values scatter about the glass's. So fast a quench leaves more disorder than a real glass has, and the composition may really crystallise or unmix. VASP then calculated the cells in r²SCAN at one k-point, without spin. A cell counts as relaxed if no force is over 0.15 eV/Å. For the moduli, our DFT code relaxed the atoms of this cell further, to a tolerance of 0.01 eV/Å, in r²SCAN at one k-point, at VASP's volume and with spin treated as in VASP. No atom moved by more than 0.09 Å. Our DFT code then relaxed the atoms again under each of six strains, at ±1%. A cell gives no moduli if an atom then moves by over 0.15 Å. One k-point is coarse for a metal, so a finer mesh could move the moduli either way. The moduli are Voigt's averages, an upper bound. Neighbours are counted within the mean of their solid-angle shells, and their means are over the atoms. The mean bond length averages each kind of bond's median. The formation energy is from the elements' crystals and molecules, whose runs had their own cutoff and k-meshes, with no correction.", "check_against_measurements": {"summary": "Against measurements on amorphous metals, this method's mean error, and its root-mean-square error in a change, were: density 3% high and 9% (31 cases); Young's modulus 9% low and 17% (58 cases, and 2 with no value). Over amorphous materials of all sorts, they were 1% high and 2% for 50 bond lengths, and 1% high and 13% for 53 coordination numbers. No formation energy or thermal conductivity was compared. Magnetisations were compared almost only for alloys rich in Fe, Co and Ni. The spins start parallel, so a dilute alloy can keep a moment here and really be no ferromagnet, as Co₄₅Y₅₅ did, with 0.12 T. Moduli for which DFT relaxed the atoms under strain, as here, weren't compared with measurements. In those that were, a learned potential proposed how the atoms shift, which relaxes them less fully, and so gives stiffer values. So this record's method is probably further below measured moduli, on average, than that comparison shows.", "properties": {"density": {"bar": "missed, with an error in a change of 9%, against a bar of 5.5% and 80% for predicting no change", "least_change_taken_as_resolved": "10%"}, "Young's modulus": {"bar": "unchecked", "least_change_taken_as_resolved": "22%"}}}, "atoms_in_the_cell": {"Al": 26, "Hf": 15, "Si": 15, "W": 46}, "density_g_per_cm3": 12.209, "youngs_modulus_gpa": 161.948, "mean_coordination": 12.039, "mean_bond_length_angstrom": 2.844, "formation_energy_ev_per_atom": -0.008, "bulk_modulus_gpa": 178.029, "shear_modulus_gpa": 60.052, "failures": [], "structure_from_the_learned_potential": {"cubic_cell_side_angstrom": 11.863, "positions_angstrom": {"Al": [[6.652, 7.168, 7.483], [4.43, 9.384, 10.258], [5.282, 4.916, 7.96], [7.153, 2.893, 7.294], [6.344, 6.226, 1.475], [2.744, 2.365, 8.739], [10.512, 5.951, 8.855], [9.332, 1.627, 5.884], [0.479, 7.648, 4.659], [8.587, 5.241, 2.28], [8.69, 2.315, 0.904], [5.087, 0.864, 7.434], [3.316, 0.083, 2.224], [2.461, 7.247, 2.708], [2.994, 9.264, 4.534], [0.997, 3.011, 11.42], [9.986, 3.875, 10.519], [4.408, 2.374, 3.408], [6.101, 10.922, 5.951], [10.632, 9.563, 4.9], [3.67, 9.414, 1.807], [6.573, 0.674, 2.378], [5.063, 8.519, 6.032], [9.223, 6.552, 6.553], [10.488, 1.297, 8.638], [1.397, 8.082, 0.0]], "Hf": [[0.021, 5.232, 6.322], [3.281, 0.227, 5.141], [9.33, 6.396, 11.679], [5.376, 2.871, 9.627], [3.485, 1.656, 11.67], [1.817, 9.361, 9.217], [11.06, 3.954, 1.472], [6.844, 9.293, 1.65], [0.694, 10.044, 2.625], [10.641, 0.814, 2.223], [9.394, 7.825, 3.124], [4.068, 7.133, 0.162], [7.806, 5.1, 9.07], [8.45, 11.229, 4.246], [8.61, 4.24, 5.033]], "Si": [[5.95, 4.037, 4.815], [9.652, 10.259, 1.913], [1.1, 4.681, 3.428], [11.807, 2.439, 6.65], [2.487, 5.427, 5.209], [7.121, 8.902, 4.323], [8.61, 2.072, 3.47], [10.664, 5.43, 3.842], [1.079, 0.698, 0.796], [10.955, 8.395, 0.888], [5.388, 5.402, 10.474], [6.254, 1.882, 0.166], [6.799, 9.935, 10.84], [11.438, 10.653, 8.977], [1.246, 0.883, 3.37]], "W": [[7.375, 4.288, 11.714], [7.836, 0.267, 7.584], [4.74, 6.014, 5.793], [1.241, 6.603, 8.909], [10.637, 1.294, 11.259], [4.218, 3.108, 6.264], [3.621, 11.794, 9.463], [4.659, 4.085, 0.697], [0.384, 3.75, 8.915], [11.129, 2.942, 4.254], [6.654, 7.526, 10.49], [8.906, 9.044, 11.655], [11.097, 8.304, 10.078], [2.911, 4.78, 10.313], [8.696, 7.99, 8.943], [2.678, 4.787, 7.635], [0.068, 6.586, 2.076], [6.515, 1.529, 5.003], [5.244, 10.555, 3.558], [2.072, 5.168, 1.042], [8.308, 11.647, 0.173], [5.159, 11.286, 0.415], [0.206, 5.59, 11.062], [6.22, 0.233, 9.943], [3.648, 10.216, 7.363], [2.326, 7.545, 6.721], [9.808, 3.672, 7.595], [4.105, 7.28, 8.634], [8.977, 10.877, 9.58], [6.271, 9.766, 8.323], [11.423, 10.632, 11.67], [6.881, 6.327, 4.215], [8.343, 9.248, 6.598], [8.143, 2.065, 10.015], [1.07, 9.971, 6.139], [10.157, 11.075, 6.903], [2.5, 10.646, 11.766], [4.94, 7.757, 3.352], [1.924, 2.825, 5.126], [1.179, 0.361, 7.493], [6.65, 3.567, 2.465], [2.084, 2.776, 2.151], [11.254, 8.232, 7.375], [11.671, 0.283, 5.125], [4.172, 5.101, 3.152], [1.082, 0.633, 10.086]]}}, "structure_relaxed_by_dft": {"cubic_cell_side_angstrom": 11.857, "positions_angstrom": {"Al": [[6.685, 7.172, 7.418], [4.458, 9.462, 10.286], [5.211, 4.967, 8.048], [7.1, 2.996, 7.241], [6.117, 6.177, 1.378], [2.767, 2.364, 8.602], [10.51, 5.91, 8.846], [9.348, 1.6, 5.846], [0.526, 7.644, 4.65], [8.518, 5.317, 2.232], [8.642, 2.312, 0.927], [5.071, 0.922, 7.409], [3.312, 0.028, 2.252], [2.495, 7.195, 2.769], [2.984, 9.328, 4.429], [1.024, 3.006, 11.434], [10.005, 3.862, 10.502], [4.425, 2.371, 3.406], [6.092, 10.919, 5.944], [10.675, 9.581, 4.98], [3.683, 9.341, 1.766], [6.624, 0.674, 2.372], [5.018, 8.548, 6.025], [9.205, 6.521, 6.583], [10.49, 1.309, 8.686], [1.289, 8.362, 0.172]], "Hf": [[11.853, 5.24, 6.309], [3.316, 0.257, 5.159], [9.316, 6.375, 11.648], [5.373, 2.87, 9.635], [3.475, 1.614, 11.673], [1.854, 9.383, 9.28], [11.024, 3.899, 1.45], [6.906, 9.108, 1.627], [0.598, 10.041, 2.683], [10.641, 0.8, 2.253], [9.508, 7.785, 3.305], [3.79, 7.122, 11.777], [7.803, 5.107, 9.092], [8.466, 11.135, 4.197], [8.631, 4.243, 4.994]], "Si": [[5.996, 4.033, 4.767], [9.632, 10.194, 1.89], [1.071, 4.633, 3.457], [11.837, 2.445, 6.67], [2.499, 5.498, 5.156], [7.126, 8.826, 4.344], [8.609, 2.064, 3.463], [10.663, 5.377, 3.767], [1.067, 0.718, 0.824], [10.865, 8.37, 0.962], [5.403, 5.393, 10.533], [6.21, 1.861, 0.186], [6.784, 9.917, 10.904], [11.458, 10.653, 9.005], [1.248, 0.859, 3.453]], "W": [[7.364, 4.277, 11.698], [7.823, 0.347, 7.54], [4.798, 6.006, 5.816], [1.236, 6.595, 8.9], [10.604, 1.321, 11.321], [4.244, 3.225, 6.203], [3.612, 11.835, 9.444], [4.606, 4.018, 0.676], [0.408, 3.709, 8.927], [11.1, 2.907, 4.258], [6.605, 7.559, 10.367], [8.991, 9.059, 11.454], [11.163, 8.208, 10.102], [2.91, 4.792, 10.291], [8.699, 7.98, 8.909], [2.63, 4.826, 7.601], [0.129, 6.557, 2.023], [6.548, 1.524, 5.008], [5.344, 10.51, 3.482], [2.076, 5.038, 1.136], [8.305, 11.672, 0.153], [5.187, 11.248, 0.451], [0.256, 5.537, 11.059], [6.245, 0.186, 9.906], [3.596, 10.262, 7.339], [2.343, 7.552, 6.721], [9.784, 3.635, 7.597], [4.16, 7.419, 8.561], [8.986, 10.952, 9.608], [6.3, 9.762, 8.323], [11.443, 10.63, 11.656], [6.855, 6.282, 4.12], [8.391, 9.256, 6.556], [8.112, 2.129, 10.03], [1.134, 9.952, 6.142], [10.118, 11.078, 6.973], [2.521, 10.694, 11.788], [4.943, 7.757, 3.381], [1.941, 2.846, 5.158], [1.159, 0.352, 7.551], [6.658, 3.533, 2.424], [2.034, 2.725, 2.215], [11.25, 8.192, 7.381], [11.664, 0.28, 5.182], [4.156, 5.073, 3.183], [1.068, 0.698, 10.1]]}}, "run_times": ["tight r²SCAN relaxation in our DFT code, 6 runs (98 to 102 atoms): 26 to 84 s each on 16 vCPUs (AMD EPYC, Intel Xeon).", "r²SCAN relaxations in our DFT code at a strain of each sign, 26 runs (98 to 102 atoms): 45 to 336 s each on 16 vCPUs (AMD EPYC, Intel Xeon)."]}